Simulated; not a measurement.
{"formula": "As2O5", "space_group": "P4_12_12", "property": "point defect", "of": {"defect": "Mo on As's site", "site": ["As", "4a", 0.0978, 0.0978, 0]}, "method": {"name": "HSE06 supercell at one k-point, with the atoms held where r²SCAN left them after a search in PBEsol, and corrected for its size", "program": "VASP 6.6.1, with our DFT code for the band gap and the permittivities, and pydefect 0.10.1 for the correction"}, "notes": ["Charges from +1 to −1 were calculated, in a supercell of 84 atoms whose images lie 9.8 Å apart. There, at one mean-value k-point, away from Γ, VASP relaxed twelve defect structures with PBEsol, and then, with r²SCAN, the best at each charge that the defect held. A relaxation stops, often at its first step in the second functional, once it is predicted to gain under 4 meV more in the first or 8 meV in the second, and that gain is counted. One that runs out of steps may have up to 50 meV left. The size correction (after Kumagai and Oba) uses a static permittivity of 8.1 to 10.7 by axis. Of two sites it is on the one that is lowest at a charge of +1, by 0.12 eV in PBEsol. Its other charges were started only there, and on another site its levels may differ.", "Where Mo has a partly filled d or f shell, its levels are less sure, since its structures and spins come from semilocal functionals, and a hybrid too can misplace such a shell.", "Each charge's spin was chosen at a k-point that splits degenerate levels, and in PBEsol unless another came close there, so a higher one may be the true one. Only the nearest neighbours are listed, so longer bonds may be left out.", "The remaining notes are on the crystal's structure and ground state.", "A measured crystal that otherwise matches it is reported with a distortion to a lower symmetry, which the calculated one lacks.", "The gap in r²SCAN is typically 20 to 30% too narrow, by our tests."], "caution": "Some of these results are doubtful; see the notes after them.", "values": {"host_band_gap_eV": 3.69, "stable_charges": [1, 0, -1], "transition_levels": [{"charges": "+1/0", "above_valence_band_eV": 2.4, "below_conduction_band_eV": 1.29}, {"charges": "0/-1", "above_valence_band_eV": 3.61, "below_conduction_band_eV": 0.08}]}, "structure": {"cell": {"a": 8.609, "c": 4.634}, "sites": [["As", "4a", 0.0978, 0.0978, 0], ["As", "4a", 0.7159, 0.7159, 0], ["O", "4a", 0.4444, 0.4444, 0], ["O", "8b", 0.0244, 0.7552, 0.6742], ["O", "8b", 0.1554, 0.264, 0.7692]], "relaxed_in": "r²SCAN", "starting_structure": "a measured one from the Crystallography Open Database"}, "ground_state": {"method": "r²SCAN", "program": "our DFT code", "energy_above_hull_meV_per_atom": 0, "magnetic_order": "none"}, "notes_on_the_results": {"notes": ["VASP then ran HSE06 on three of the defect's structures and on the perfect cell, with the atoms held. Those are the states that were stable in r²SCAN or might become so, with any other spin that lay lowest in PBEsol but that neither of the two could hold, and the hybrid hasn't tested any other charge. The valence-band top is the perfect cell's highest level, moved by r²SCAN's step from its k-point to the true top, and the gap of 3.7 eV is HSE06's by our DFT code.", "As the Fermi level rises through the gap, the defect's charge goes from +1 to 0, then −1. (+1/0) lies 2.40 eV above the valence-band top and 1.29 eV below the conduction-band bottom. (0/−1) lies 3.61 eV above the valence-band top and 0.08 eV below the conduction-band bottom.", "Counting from the valence-band top, the study from r²SCAN's energies, in the same gap, has (+1/0) at 2.66 eV.", "At a charge of +1, it has 6 O at 1.83 to 1.92 Å, where As had 6 O at 1.79 to 1.85 Å. At a charge of 0, with one unpaired electron and 88% of the atoms' spin on one Mo, it has 6 O at 1.87 to 1.97 Å, where As had 6 O at 1.79 to 1.85 Å. At a charge of −1, with two unpaired electrons and 88% of the atoms' spin on one Mo, it has 6 O at 1.91 to 2.02 Å, where As had 6 O at 1.79 to 1.85 Å.", "At a charge of +1, HSE06 leaves a force of 0.8 eV/Å, net of any in the perfect cell, on an atom, so that state might gain up to some tenths of an eV by relaxing.", "The level (0/−1) lies so near the conduction-band bottom that the charge −1 may not be stable. HSE06 often makes so wide a gap too narrow, by a few tenths of an eV or, in the widest, by over 2 eV, so levels may lie further from one edge or both than is given, and one just inside the true gap may be missed."], "on_the_method": {"known_error": "Twenty donors' levels were 0.13 eV from measured ones on average, but the eight deeper than 0.1 eV were 0.3 off and the worst 1.2."}}, "run_times": {"this_property": ["Our DFT code, r²SCAN single point (28 atoms, 24 k-points): 13 s on 4 vCPUs (AMD EPYC).", "Our DFT code, HSE06 single point (28 atoms, 45 k-points): 75 s on 16 vCPUs (AMD EPYC).", "Our DFT code, r²SCAN single point with band energies (28 atoms, 64 k-points, bands at 4 k-points): 26 s on 4 vCPUs (AMD EPYC).", "Our DFT code, r²SCAN DFPT Γ-point phonons, permittivity and Born charges with their ground state (28 atoms, 54 k-points, further k-points of its own for the field's response): 1.9 min on 16 vCPUs (AMD EPYC).", "pydefect, finite-size charge corrections, 15 runs: 2 to 3 s each on 4 vCPUs, summing to 34 s.", "Its runs, timed or not, include those on the perfect crystal, and the semilocal search for the defect's structures."]}}